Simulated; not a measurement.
{"formula": "MgHf2CoIr2Al2", "space_group": "P-4m2", "property": "magnetic ground state among collinear orders", "method": {"name": "r²SCAN", "program": "dft", "known_error": "On metals of V to Ni other than oxides and halides in our tests, it told rightly whether a magnet has a net moment or is an antiferromagnet in 82 of 96, made strong magnets' net moments 14% too large on average, and gave moments to 13 of 22 that have no magnetic order. Its competing phases and elements may have used any of our builds. Put on one zero, their energies agreed within 0.13 meV per atom in nine of ten, but about one magnetic run in fifty ended in another state."}, "notes": ["The moments are spins alone, and a site's is that within a sphere whose radius is about 0.4 of its atom's shortest bond.", "A label such as Ir1 counts that element's sites, in the structure's order.", "The values with spin–orbit coupling rest on a further run, with no atom moved and the spins started along c. All the others leave it out.", "r²SCAN puts the magnetic metals Cr, Fe and Co too low in energy beside many of their compounds, so one that has been made can seem unstable, most of all where that element is among its competing phases.", "Plain r²SCAN's moments in the antiferromagnetic metals that we tested were about right where the measured ones are large, but 1 to 2 μB too high where those are about 2 μB or less. Plain r²SCAN also gives moments, small or large, to many metals that have no magnetic order."], "caution": "Some of these results are doubtful; see the notes after them.", "values": {"magnetic_order": "antiferromagnetic", "kind_of_order_is_decided_in_this_method": true, "net_moment_μB_per_formula_unit": 0.0, "site_moments_μB": {"Co": [1.58, -1.58], "Ir1": [0.11, -0.11]}, "with_spin_orbit": {"sizes_of_spin_moments_μB": {"Co": 1.58}}, "without_it_on_the_same_k_points": {"sizes_of_spin_moments_μB": {"Co": 1.58}}, "list_of_orders": [{"order": "the ground state's order (spins opposed in all of the Co–Co pairs at 4.44 Å and none at 6.36 Å)", "energy_meV_per_magnetic_atom": -18.1}, {"order": "parallel spins", "energy_meV_per_magnetic_atom": 0}, {"order": "spins opposed in all of the Co–Co pairs at 4.44 Å and all at 6.36 Å", "energy_meV_per_magnetic_atom": 69}, {"order": "spins opposed in none of the Co–Co pairs at 4.44 Å and all at 6.36 Å", "energy_meV_per_magnetic_atom": 74}]}, "structure": {"cell": {"a": 4.441, "c": 6.351}, "sites": [["Mg", "1a", 0, 0, 0], ["Hf", "2g", 0, 0.5, 0.2607], ["Co", "1c", 0.5, 0.5, 0.5], ["Ir", "1b", 0.5, 0.5, 0], ["Ir", "1d", 0, 0, 0.5], ["Al", "2g", 0, 0.5, 0.7402]], "relaxed_in": "r²SCAN", "starting_structure": "a calculated one from the Open Quantum Materials Database"}, "ground_state": {"method": "r²SCAN", "program": "dft", "energy_above_hull_meV_per_atom": 59}, "notes_on_the_results": {"notes": ["By their coarse meshes of k-points, the list's energies can be several meV off.", "Spins are opposed in all of the Co–Co pairs at 4.44 Å and in none at 6.28 Å. The spins form alternating (110) layers, 3.1 Å apart.", "This is the lowest state found from seven collinear starts. The list's distances and energies, per Co, are from rougher runs with fewer k-points, on the structure relaxed from parallel spins. With the two compared states relaxed and with the full k-points, this state lies 20 meV per Co below parallel spins. The list leaves out further states, from +86 up."]}}